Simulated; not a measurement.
{"material": "Al(001) on MgB-ended MgB₂(10−14) (aluminium diboride structure)", "family": "metal films on borides", "design": {"metal": "Al(001)", "substrate": "MgB2(10-14):MgB"}, "interface": "Al(001) on MgB-ended MgB₂(10−14) (aluminium diboride structure)", "metal_structure": "fcc", "model": "A clean film on a clean face, at 0 K. It is strained to a common cell with at least six of its atoms to a layer, and never to a smaller one or a multiple of that, even where the two lattices match, so it usually meets the face at many different sites. The work of adhesion is the work to part them, or twice the metal's surface energy if that is less. The contact angle follows from it by the Young–Dupré equation.", "method": "r²SCAN+rVV10 with PAW at 450 eV, in the DFT code. The learned potential PET-MAD searched for the face's reconstruction and the film's placing, and DFT relaxed the lowest that it found, with the ceramic's lower half held and the film's outer layers rigid. There is no dipole correction. Each material's crystal and surface energy, and an insulator's band edges, were calculated once beforehand, and aren't among this design's timed runs.", "check_against_measurements": {"summary": "The work of adhesion was compared with published wetting, mostly read at second hand (Samsonov 1973, Passerone 2006 and 2007, and others). Nearly all is of liquid drops, whose works were divided by 0.78, the median ratio of the liquids' measured tensions to the calculated surface energies. On 18 pairs, changes were 1.21 J/m² off, against 1.36 for predicting none. All 18 were calculated to wet fully, though 13 were measured at over 90°, perhaps on oxidised faces. Each value is then twice the metal's surface energy, whatever the substrate. With one disputed pair, Cu on TiB₂, the method is no better than predicting no change. The height is unchecked. Those pairs are all on TiB₂, ZrB₂ and HfB₂, so the other borides are unchecked, as are films of Sb, Bi and compounds.", "properties": {"work of adhesion": {"bar": "missed, with an error in a change of 1.21 J/m² where at most 0.45 was allowed, and 55% of signs right where 80% were needed", "least_change_taken_as_resolved": "1.3 J/m²"}}}, "warnings": ["This face's ending names its highest atoms, or an ionic crystal's highest cation, which needn't make up its whole outer plane."], "work_of_adhesion_J_per_m2": 1.93, "work_to_part_J_per_m2": 1.93, "work_to_part_before_sides_relax_J_per_m2": 2.5, "work_to_part_by_PET_MAD_J_per_m2": 1.69, "given_back_as_sides_relax_J_per_m2": {"film": 0.21, "ceramic": 0.36}, "contact_angle_degrees": 52, "metal_surface_energy_J_per_m2": 1.2, "ceramic_surface_energy_mean_of_both_faces_J_per_m2": 2.19, "first_layer_above_highest_ceramic_atom_angstrom": 1.79, "first_layer_to_nearest_ceramic_atom": {"Al–B": {"least_angstrom": 2.14, "mean_angstrom": 3.14, "film_atoms": 9, "film_atoms_near_the_least": 4, "near_means_within_angstrom": 0.35}, "Al–Mg": {"least_angstrom": 2.69, "mean_angstrom": 3.05, "film_atoms": 9, "film_atoms_near_the_least": 5, "near_means_within_angstrom": 0.35}}, "in_the_top_angstrom_of_a_cell_of_the_bare_face": "2 Mg and 2 B", "area_angstrom2": 68.6, "film_principal_strains": [0.0072, -0.0484], "angle_as_laid_between_film_shortest_in_plane_bond_and_face_shortest_repeat_degrees": 27.5, "k_mesh": [4, 2, 1], "crystals": ["MgB₂ is indexed in P6/mmm, with a = 3.067 Å, c = 3.504 Å, as DFT relaxed it. It started from the Crystallography Open Database's entry 1000026, which PET-MAD relaxed first."], "structure_relaxed_by_PET_MAD": {"cell_angstrom": [[-2.95, -5.379, 0.0], [8.336, -8.069, 0.0], [0.0, 0.0, 27.483]], "elements": ["B", "B", "B", "B", "Mg", "Mg", "B", "B", "B", "B", "Mg", "Mg", "B", "B", "B", "B", "Mg", "Mg", "B", "B", "B", "B", "Mg", "Mg", "B", "B", "B", "B", "Mg", "Mg", "B", "B", "B", "B", "Mg", "Mg", "B", "B", "B", "B", "Mg", "Mg", "B", "B", "B", "B", "Mg", "Mg", "B", "B", "B", "B", "Mg", "Mg", "B", "B", "B", "B", "Mg", "Mg", "Al", "Al", "Al", "Al", "Al", "Al", "Al", "Al", "Al", "Al", "Al", "Al", "Al", "Al", "Al", "Al", "Al", "Al", "Al", "Al", "Al", "Al", "Al", "Al", "Al", "Al", "Al", "Al", "Al", "Al", "Al", "Al", "Al", "Al", "Al", "Al"], "positions_angstrom": [[-0.358, -2.421, 5.5], [-1.832, -5.111, 5.5], [0.374, -1.087, 5.5], [-1.101, -3.777, 5.5], [1.284, -7.702, 6.702], [2.759, -5.012, 6.702], [-1.884, -4.214, 6.947], [-0.41, -1.524, 6.947], [-2.01, -5.896, 7.169], [-0.535, -3.206, 7.169], [4.332, -7.623, 7.467], [2.857, -10.313, 7.467], [-0.538, -6.701, 7.817], [0.936, -4.011, 7.817], [0.895, -5.739, 8.002], [2.37, -3.049, 8.002], [5.888, -10.225, 8.265], [7.363, -7.536, 8.265], [2.446, -6.59, 8.505], [3.921, -3.9, 8.505], [2.435, -8.332, 8.795], [3.91, -5.642, 8.795], [-0.97, -4.717, 9.152], [0.505, -2.027, 9.152], [3.944, -9.159, 9.34], [5.418, -6.469, 9.34], [5.418, -8.218, 9.618], [3.943, -10.908, 9.618], [0.484, -7.263, 9.937], [1.956, -4.575, 9.937], [6.886, -9.024, 10.21], [5.411, -11.714, 10.212], [-2.937, -5.388, 10.501], [-1.462, -2.701, 10.51], [3.447, -7.141, 10.682], [1.97, -9.83, 10.675], [-1.485, -6.188, 11.12], [-0.008, -3.501, 11.128], [-0.005, -5.246, 11.405], [1.464, -2.568, 11.405], [4.948, -9.702, 11.54], [6.418, -7.017, 11.539], [1.5, -6.077, 11.85], [2.972, -3.395, 11.839], [1.524, -7.844, 12.066], [2.999, -5.15, 12.069], [-1.966, -4.167, 12.49], [-0.492, -1.477, 12.458], [3.032, -8.678, 12.544], [4.514, -5.97, 12.549], [4.498, -7.717, 12.83], [2.996, -10.392, 12.809], [-0.386, -6.805, 13.177], [1.093, -4.122, 13.283], [5.932, -8.48, 13.445], [4.412, -11.158, 13.45], [5.76, -10.139, 13.896], [7.204, -7.423, 13.912], [2.698, -6.742, 13.806], [4.09, -4.013, 13.872], [2.083, -10.917, 16.062], [2.244, -8.142, 16.141], [-0.602, -10.679, 16.061], [5.336, -13.789, 15.579], [4.738, -11.135, 15.605], [2.143, -13.582, 15.373], [7.411, -16.063, 15.775], [8.039, -13.436, 15.736], [4.502, -16.27, 15.283], [0.726, -12.185, 18.025], [0.785, -9.434, 18.022], [0.795, -6.727, 17.928], [3.576, -14.866, 17.678], [3.583, -12.237, 17.906], [3.777, -9.532, 17.832], [6.245, -17.448, 17.925], [6.36, -14.778, 17.949], [6.397, -12.127, 17.684], [2.177, -10.799, 19.988], [2.234, -8.11, 19.988], [-0.659, -10.799, 19.988], [4.955, -13.489, 19.988], [5.012, -10.799, 19.988], [2.12, -13.489, 19.988], [7.734, -16.179, 19.988], [7.791, -13.489, 19.988], [4.898, -16.179, 19.988], [0.73, -12.144, 21.983], [0.787, -9.454, 21.983], [0.844, -6.765, 21.983], [3.509, -14.834, 21.983], [3.566, -12.144, 21.983], [3.623, -9.454, 21.983], [6.288, -17.524, 21.983], [6.345, -14.834, 21.983], [6.402, -12.144, 21.983]]}, "structure_relaxed_by_DFT": {"cell_angstrom": [[-2.95, -5.379, 0.0], [8.336, -8.069, 0.0], [0.0, 0.0, 27.483]], "elements": ["B", "B", "B", "B", "Mg", "Mg", "B", "B", "B", "B", "Mg", "Mg", "B", "B", "B", "B", "Mg", "Mg", "B", "B", "B", "B", "Mg", "Mg", "B", "B", "B", "B", "Mg", "Mg", "B", "B", "B", "B", "Mg", "Mg", "B", "B", "B", "B", "Mg", "Mg", "B", "B", "B", "B", "Mg", "Mg", "B", "B", "B", "B", "Mg", "Mg", "B", "B", "B", "B", "Mg", "Mg", "Al", "Al", "Al", "Al", "Al", "Al", "Al", "Al", "Al", "Al", "Al", "Al", "Al", "Al", "Al", "Al", "Al", "Al", "Al", "Al", "Al", "Al", "Al", "Al", "Al", "Al", "Al", "Al", "Al", "Al", "Al", "Al", "Al", "Al", "Al", "Al"], "positions_angstrom": [[-0.358, -2.421, 5.5], [-1.832, -5.111, 5.5], [0.374, -1.087, 5.5], [-1.101, -3.777, 5.5], [1.284, -7.702, 6.702], [2.759, -5.012, 6.702], [-1.884, -4.214, 6.947], [-0.41, -1.524, 6.947], [-2.01, -5.896, 7.169], [-0.535, -3.206, 7.169], [4.332, -7.623, 7.467], [2.857, -10.313, 7.467], [-0.538, -6.701, 7.817], [0.936, -4.011, 7.817], [0.895, -5.739, 8.002], [2.37, -3.049, 8.002], [5.888, -10.225, 8.265], [7.363, -7.536, 8.265], [2.446, -6.59, 8.505], [3.921, -3.9, 8.505], [2.435, -8.332, 8.795], [3.91, -5.642, 8.795], [-0.97, -4.717, 9.152], [0.505, -2.027, 9.152], [3.944, -9.159, 9.34], [5.418, -6.469, 9.34], [5.418, -8.218, 9.618], [3.943, -10.908, 9.618], [0.482, -7.261, 9.954], [1.956, -4.572, 9.955], [6.894, -9.024, 10.208], [5.418, -11.714, 10.209], [-2.93, -5.392, 10.527], [-1.453, -2.704, 10.527], [3.456, -7.142, 10.682], [1.98, -9.832, 10.68], [-1.483, -6.184, 11.143], [-0.003, -3.496, 11.139], [0.006, -5.249, 11.413], [1.475, -2.566, 11.412], [4.958, -9.71, 11.549], [6.435, -7.018, 11.554], [1.513, -6.077, 11.867], [2.985, -3.391, 11.863], [1.532, -7.838, 12.076], [3.007, -5.146, 12.079], [-1.94, -4.17, 12.491], [-0.482, -1.487, 12.482], [3.054, -8.675, 12.549], [4.533, -5.972, 12.556], [4.511, -7.716, 12.804], [3.015, -10.392, 12.798], [-0.354, -6.81, 13.202], [1.123, -4.13, 13.29], [5.945, -8.476, 13.478], [4.454, -11.165, 13.457], [5.779, -10.136, 13.911], [7.215, -7.415, 13.943], [2.738, -6.749, 13.815], [4.121, -4.018, 13.865], [2.11, -10.953, 15.987], [2.313, -8.189, 16.12], [-0.573, -10.737, 16.084], [5.423, -13.806, 15.534], [4.774, -11.163, 15.588], [2.302, -13.679, 15.498], [7.524, -16.111, 15.789], [8.086, -13.461, 15.738], [4.545, -16.31, 15.263], [0.77, -12.224, 17.989], [0.846, -9.487, 17.995], [0.853, -6.786, 17.925], [3.655, -14.914, 17.674], [3.601, -12.279, 17.852], [3.8, -9.576, 17.826], [6.275, -17.494, 17.894], [6.431, -14.823, 17.914], [6.406, -12.167, 17.704], [2.214, -10.848, 19.937], [2.271, -8.158, 19.937], [-0.622, -10.848, 19.937], [4.993, -13.537, 19.937], [5.05, -10.848, 19.937], [2.157, -13.537, 19.937], [7.772, -16.227, 19.937], [7.828, -13.537, 19.937], [4.936, -16.227, 19.937], [0.768, -12.192, 21.932], [0.825, -9.503, 21.932], [0.882, -6.813, 21.932], [3.546, -14.882, 21.932], [3.604, -12.192, 21.932], [3.66, -9.503, 21.932], [6.325, -17.572, 21.932], [6.382, -14.882, 21.932], [6.439, -12.192, 21.932]]}, "run_times": ["search of a film's placings with PET-MAD (96 atoms): 64 s on 16 vCPUs (AMD EPYC).", "r²SCAN+rVV10 relaxation of a slab, 5 runs (36 to 96 atoms): 47 to 220 s each on 16 vCPUs (AMD EPYC, Intel Xeon)."]}